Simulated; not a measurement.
{"formula": "La2Pd3AuAl4", "space_group": "P-4m2", "property": "Mössbauer parameters", "of": {"nucleus": "197Au"}, "method": {"name": "r²SCAN", "program": "dft", "known_error": "Those of linear gold(I) were 11 to 38% too small, and those of square-planar gold(III) up to 1.9 mm/s off, most of all where the measured one is near zero."}, "notes": ["Spin–orbit coupling is left out, which can move the gradients at and beside Au. In our tests it moved some heavy elements' by next to nothing, and Bi's in Bi₂Se₃ by over half.", "The line was fitted to shifts from −1.47 to +2.45 mm/s, so one outside that range may be further off."], "caution": "Some of these results are doubtful; see the notes after them.", "structure": {"cell": {"a": 4.44, "c": 10.171}, "sites": [["La", "2g", 0, 0.5, 0.2492], ["Pd", "1a", 0, 0, 0], ["Pd", "2g", 0, 0.5, 0.6262], ["Au", "1b", 0.5, 0.5, 0], ["Al", "1c", 0.5, 0.5, 0.5], ["Al", "1d", 0, 0, 0.5], ["Al", "2g", 0, 0.5, 0.8728]], "relaxed_in": "r²SCAN", "starting_structure": "a calculated one from the Alexandria database"}, "values": {"sites": {"Au": {"isomer_shift_mm_per_s": null, "quadrupole_splitting_mm_per_s": 0.15}}}, "ground_state": {"method": "r²SCAN", "program": "dft", "energy_above_hull_meV_per_atom": 31, "magnetic_order": "none"}, "notes_on_the_results": {"notes": ["The parameters are for atoms at rest. Velocities are for the γ ray of 77.3 keV. The splitting has the sign of eQVzz, for the ground level's tabulated quadrupole moment Q of +547 mb (Stone, IAEA, INDC(NDS)-0833, 2021).", "At Au the isomer shift comes out as +4.87 mm/s.", "At Au, a coarser mesh of k-points changes the quadrupole splitting by 0.04 mm/s.", "So its gradient, in 10²¹ V/m², isn't given as a value: Vzz = +1.43 along c and η = 0.", "By Löwdin's projections in the DFT code, Au's d orbitals hold 9.56 electrons, and dxy + dx²−y² − (dxz + dyz)/2 − dz² is 0.00, with z along the axis of Vzz. These counts move charge from anions to cations, so they compare only between sites with like neighbours, and to about 0.03 electron. A positive imbalance makes Vzz more positive, but uneven p orbitals, which aren't counted, often outweigh it.", "The isomer shift is against a source in Pt, from the density at the nucleus by a straight line that is fitted to the measured shifts of 12 sites. It misses those by nearly a fifth of their range, so the shift isn't given as a value."]}, "run_times": {"this_property": ["r²SCAN single point with electric field gradients (10 atoms, 1,960 k-points): 69 s on 4 vCPUs (Intel Xeon).", "r²SCAN single point with electric field gradients on a coarser k-mesh as a check (10 atoms, 968 k-points): 36 s on 4 vCPUs (Intel Xeon).", "r²SCAN single point (10 atoms, 432 k-points): 33 s on 4 vCPUs (AMD EPYC).", "Together these used 9.2 vCPU-minutes."]}}